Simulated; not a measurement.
{"formula": "Y2Pt4Al3Si", "space_group": "P-4m2", "property": "Bader charges", "method": {"name": "r²SCAN, with Bader's analysis of the density", "program": "our DFT code", "known_error": "In our tests on over 100 crystals, our DFT code's and VASP's mean charges of an element differed by 0.01 e in the median, and by about 0.3 e at most, in perchlorates, where our DFT code's match a calculation with all the electrons."}, "notes": ["Sites are numbered by element in the order of the structure's list, and are given only where an element's atoms differ by 0.05 e or more.", "A Bader charge is not an oxidation state: in a salt it's usually smaller, and in an alloy it also counts how the atoms share the space.", "Our own script averages the atoms' charges, and gives any maximum of the density on a bond between two like atoms of a non-metal or metalloid to those atoms.", "Electrons between the atoms, as in an electride, count as an atom's unless the density has a maximum there.", "The values leave out spin–orbit coupling."], "structure": {"cell": {"a": 4.143, "c": 10.409}, "sites": [["Y", "2g", 0, 0.5, 0.2581], ["Pt", "1a", 0, 0, 0], ["Pt", "1b", 0.5, 0.5, 0], ["Pt", "2g", 0, 0.5, 0.6306], ["Al", "1c", 0.5, 0.5, 0.5], ["Al", "2g", 0, 0.5, 0.8655], ["Si", "1d", 0, 0, 0.5]], "relaxed_in": "r²SCAN", "starting_structure": "a calculated one from the Alexandria database"}, "values": {"mean_charges_e": {"Y": 1.81, "Pt": -2.49, "Al": 1.92, "Si": 0.58}, "charges_of_unlike_sites_e": {"Pt1": -1.97, "Pt2": -1.98, "Pt3": -3.01, "Al1": 1.99, "Al2": 1.89}, "mean_basin_volumes_Å3": {"Y": 15.3, "Pt": 28.8, "Al": 6.5, "Si": 13.5}}, "ground_state": {"method": "r²SCAN", "program": "our DFT code", "energy_above_hull_meV_per_atom": 28, "magnetic_order": "none"}, "run_times": {"this_property": ["Our DFT code, r²SCAN single point with Bader charges (10 atoms, 486 k-points): 36 s on 4 vCPUs (AMD EPYC)."]}}